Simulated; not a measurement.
{"material": "CaZnSn", "space_group": "P6_3mc (186)", "method": "Plane-wave PAW DFT in our DFT code, on a perfect, fully ordered crystal, which may really be disordered, or stable only at another pressure or temperature. The main method, r²SCAN, relaxed it at 0 K within its space group, and searched its primitive cell for a lower electronic or magnetic state. Its Fermi surface is in r²SCAN, PBEsol, LAK (the meta-GGA of Lebeda, Aschebrock and Kümmel), HSE06 and r²SCAN with spin–orbit coupling, all from that structure and any moments, with no further search. Spin–orbit coupling is left out unless it's named. The interpolated bands were cut into sheets at a row of energies, for a thermal mean at 295 K, and Chambers's formula was summed over the electrons' semiclassical orbits on them, without magnetic breakdown. Except in any section on phonons, the scattering isn't calculated. Every state is assumed to have either the same mean free path λ or the same relaxation time, whose size then cancels from the weak-field Hall coefficient.", "definitions": "The Hall tensor R is that of E = (R B) × J, and is negative for electrons. Its mean is a third of its trace. The Hall density is 1/|eR|, from that mean, and counts the carriers only for a single round pocket. ρλ is the resistivity times an equal path, and its mean is that of the mean conductivity. The Hall mobility is the size of the mean R over the mean resistivity, so in an anisotropic metal it mixes directions. It's left out where the anisotropy is extreme, or puts it above the mobility for every choice of axes. The ballistic conductance is per area of the named plane. x lies along a, y in the plane of a and b, and z at right angles to both.", "tests": "Our tests, as shares of a Hall tensor's largest component (or of 0.5e-10 m³/C, if that is more), for assumed scattering: in the main method, finer meshes and sheets moved about 4,000 metals' tensors at 0 K by a median 0.3%, about one in 100 by over 10%, and the worst by 56%. Our own sum over the triangles stands in for the orbits where the usual sheets failed, where ρλ differs over tenfold between directions, or where the tensors at 0 and 295 K lie very far apart. In PBEsol, VASP with BoltzTraP2 repeated 131 cells of up to 8 atoms within a median 2.5% for equal paths and 5% for equal times, though a tenth were over about 20% off, and the worst 73%. The finer settings moved the mean transverse magnetoresistance at 100 T nm by a median 0.3% of itself and up to 20%, where it's over 0.001%. HSE06's k-mesh is twice as coarse as the others', and neither it nor the phonons' meshes were tested.", "lab_check": "Our Hall coefficients missed their lab check, which was fixed beforehand for equal paths. In 15 nonmagnetic compounds at room temperature, two of them silicides and none an aluminide, the main method's differed from the measured ones by a median 59%, with one sign wrong, and 5 of 14 elements' signs were wrong too. For equal times the compounds' differed by 57%, with no sign wrong. With the phonons' own scattering they differed by 39%, with no sign wrong, in the 14 that gave a value. Most of the measurements are of films or were read off figures, and three doubtful ones were left out. Other studies of three of our worst misses, which we looked for only afterwards, differ from those used by up to tenfold and lie nearer to ours, so these figures may overstate our errors up to twofold.", "doubts": ["Some of these results are doubtful; see the notes after them."], "with_the_phonons'_scattering": "Its phonons weren't calculated, so its stability is unchecked too.", "Hall_coefficient_at_295_K_for_assumed_scattering_1e-10_m3_C": {"r²SCAN": {"equal_mean_free_paths": {"field along a": -0.869, "field along c": -21.0, "mean": -7.57}, "equal_relaxation_times": {"field along a": 81.1, "field along c": 48.5, "mean": 70.3}}, "PBEsol": {"equal_mean_free_paths": {"field along a": -1.44, "field along c": -12.5, "mean": -5.12}, "equal_relaxation_times": {"field along a": 37.4, "field along c": 16.7, "mean": 30.5}}, "LAK": {"equal_mean_free_paths": {"field along a": -1.6, "field along c": -16.7, "mean": -6.64}, "equal_relaxation_times": {"field along a": 73.1, "field along c": 42.9, "mean": 63.1}}, "HSE06": {"equal_mean_free_paths": {"field along a": -0.547, "field along c": -23.7, "mean": -8.26}, "equal_relaxation_times": {"field along a": 79.3, "field along c": 42.8, "mean": 67.1}}, "r²SCAN with spin–orbit coupling": {"equal_mean_free_paths": {"field along a": -6.39, "field along c": -24.4, "mean": -12.4}, "equal_relaxation_times": {"field along a": 50.1, "field along c": 25.0, "mean": 41.7}}}, "its_mean_for_equal_paths": {"sign": "All 5 methods with a value have it negative, though they share that assumption.", "range_across_methods_1e-10_m3_C": 7.28, "as_percent_of_their_mean_size": 91.0, "equal_times_give_the_opposite_sign_in": ["r²SCAN", "PBEsol", "LAK", "HSE06", "r²SCAN with spin–orbit coupling"]}, "by_band_in_r²SCAN_for_equal_paths": {"about": "The bands near the Fermi level, upwards in energy, but for those with next to no part. Two that a screw axis sticks together on a face of the zone count as one.", "bands": [{"percent_of_the_conductivity": 4.8, "part_of_the_mean_Hall_coefficient_1e-10_m3_C": 11.0}, {"percent_of_the_conductivity": 39.7, "part_of_the_mean_Hall_coefficient_1e-10_m3_C": 44.5}, {"percent_of_the_conductivity": 55.5, "part_of_the_mean_Hall_coefficient_1e-10_m3_C": -63.0}]}, "magnetoresistance": {"about": "The rise of the resistivity in a field, in % and to no finer than 0.001, for equal paths. It depends only on the field times the path. A mean is over fields and currents along x, y and z. These values have no lab check.", "transverse_mean": {"r²SCAN": {"100 T nm": 2.1, "1000 T nm": 120.0}, "PBEsol": {"100 T nm": 1.7, "1000 T nm": 87.0}, "LAK": {"100 T nm": 2.1, "1000 T nm": 120.0}, "HSE06": {"100 T nm": 2.2, "1000 T nm": 130.0}, "r²SCAN with spin–orbit coupling": {"100 T nm": 2.0, "1000 T nm": 110.0}}, "longitudinal_mean": {"r²SCAN": {"100 T nm": 0.28, "1000 T nm": 6.3}, "PBEsol": {"100 T nm": 0.23, "1000 T nm": 5.5}, "LAK": {"100 T nm": 0.27, "1000 T nm": 6.1}, "HSE06": {"100 T nm": 0.3, "1000 T nm": 6.6}, "r²SCAN with spin–orbit coupling": {"100 T nm": 0.25, "1000 T nm": 6.2}}, "in_r²SCAN_at_100_T_nm": {"field along x": {"current along x": 0.34, "current along y": 1.9, "current along z": 2.0}, "field along y": {"current along x": 1.9, "current along y": 0.36, "current along z": 2.0}, "field along z": {"current along x": 2.5, "current along y": 2.5, "current along z": 0.13}}}, "Fermi_surface": {"r²SCAN": {"rho_lambda_1e-16_ohm_m2": {"along a": 87.4, "along c": 159.0, "mean": 103.0}, "mean_speed_1e5_m_s": 5.76, "ballistic_conductance_1e15_S_m2": {"(0001)": 0.0541, "(10-10)": 0.08, "(11-20)": 0.081, "(10-11)": 0.0753}}, "PBEsol": {"rho_lambda_1e-16_ohm_m2": {"along a": 57.9, "along c": 114.0, "mean": 69.2}, "mean_speed_1e5_m_s": 6.05, "ballistic_conductance_1e15_S_m2": {"(0001)": 0.0769, "(10-10)": 0.12, "(11-20)": 0.121, "(10-11)": 0.113}}, "LAK": {"rho_lambda_1e-16_ohm_m2": {"along a": 81.5, "along c": 157.0, "mean": 97.1}, "mean_speed_1e5_m_s": 5.96, "ballistic_conductance_1e15_S_m2": {"(0001)": 0.0562, "(10-10)": 0.0855, "(11-20)": 0.0866, "(10-11)": 0.0801}}, "HSE06": {"rho_lambda_1e-16_ohm_m2": {"along a": 92.6, "along c": 169.0, "mean": 109.0}, "mean_speed_1e5_m_s": 6.11, "ballistic_conductance_1e15_S_m2": {"(0001)": 0.0512, "(10-10)": 0.0756, "(11-20)": 0.0765, "(10-11)": 0.0711}}, "r²SCAN with spin–orbit coupling": {"rho_lambda_1e-16_ohm_m2": {"along a": 87.4, "along c": 165.0, "mean": 104.0}, "mean_speed_1e5_m_s": 5.56, "ballistic_conductance_1e15_S_m2": {"(0001)": 0.0537, "(10-10)": 0.0799, "(11-20)": 0.081, "(10-11)": 0.075}}}, "at_0_K": {"Hall_coefficient_1e-10_m3_C": {"r²SCAN": {"equal_mean_free_paths": {"field along a": -2.02, "field along c": -21.8, "mean": -8.63}, "equal_relaxation_times": {"field along a": 82.0, "field along c": 49.2, "mean": 71.1}}, "PBEsol": {"equal_mean_free_paths": {"field along a": -1.74, "field along c": -12.4, "mean": -5.28}, "equal_relaxation_times": {"field along a": 37.3, "field along c": 16.8, "mean": 30.5}}, "LAK": {"equal_mean_free_paths": {"field along a": -2.54, "field along c": -17.4, "mean": -7.5}, "equal_relaxation_times": {"field along a": 73.9, "field along c": 43.4, "mean": 63.8}}, "HSE06": {"equal_mean_free_paths": {"field along a": -1.61, "field along c": -24.6, "mean": -9.27}, "equal_relaxation_times": {"field along a": 80.4, "field along c": 43.4, "mean": 68.1}}, "r²SCAN with spin–orbit coupling": {"equal_mean_free_paths": {"field along a": -7.46, "field along c": -25.1, "mean": -13.4}, "equal_relaxation_times": {"field along a": 49.4, "field along c": 24.6, "mean": 41.1}}}, "largest_change_of_a_component_with_finer_meshes_and_sheets_in_r²SCAN": {"equal_mean_free_paths": {"1e-10_m3_C": 0.082, "percent_of_the_largest_component": 0.4}, "equal_relaxation_times": {"1e-10_m3_C": 0.064, "percent_of_the_largest_component": 0.1}}}, "copper_calculated_likewise": {"Hall_coefficient_at_295_K_1e-10_m3_C": {"with_the_phonons'_scattering": {"r²SCAN": -0.399, "PBEsol": -0.389, "RPBE": -0.477}, "equal_mean_free_paths": {"r²SCAN": -0.357, "PBEsol": -0.358, "LAK": -0.35, "HSE06": -0.375}, "equal_relaxation_times": {"r²SCAN": -0.452, "PBEsol": -0.453, "LAK": -0.444, "HSE06": -0.472}}, "transverse_magnetoresistance_at_100_T_nm_percent": {"r²SCAN": 0.027, "PBEsol": 0.027, "LAK": 0.027, "HSE06": 0.028}}, "structure_in_r²SCAN": {"conventional_cell": {"lengths_A": [4.6443, 4.6443, 7.5814], "angles_deg": [90.0, 90.0, 120.0]}, "primitive_vectors_A": [[4.6443, 0.0, 0.0], [-2.3221, 4.0221, 0.0], [0.0, 0.0, 7.5814]], "fractional_sites": [["Ca", 0.0, 0.0, 0.0001], ["Ca", 0.0, 0.0, 0.5001], ["Zn", 0.3333, 0.6667, 0.1884], ["Zn", 0.6667, 0.3333, 0.6884], ["Sn", 0.3333, 0.6667, 0.7804], ["Sn", 0.6667, 0.3333, 0.2804]]}, "notes_on_the_results": {"doubts": ["The mean Hall coefficient's sign depends on the scattering: r²SCAN's for equal paths is the opposite of that for equal times, and so may be wrong.", "In r²SCAN its bands' parts of the mean Hall coefficient for equal paths nearly cancel, so unequal scattering could change even its sign."]}, "run_times": ["r²SCAN relaxation of the crystal, with a search for lower electronic states, in our DFT code (6 atoms): 76 s on 32 vCPUs (Intel Xeon).", "r²SCAN Fermi sheets at 295 K, with their orbits in a magnetic field, in our DFT code (6 atoms): 57 s on 16 vCPUs (AMD EPYC 9755).", "r²SCAN Fermi sheets at 0 K, with their orbits in a magnetic field, in our DFT code, 2 runs (6 atoms): 13 to 75 s each on 16 vCPUs (AMD EPYC, Intel Xeon).", "PBEsol Fermi sheets at 295 K, with their orbits in a magnetic field, in our DFT code (6 atoms): 63 s on 16 vCPUs (Intel Xeon).", "PBEsol Fermi sheets at 0 K, with their orbits in a magnetic field, in our DFT code (6 atoms): 16 s on 16 vCPUs (Intel Xeon).", "LAK Fermi sheets at 295 K, with their orbits in a magnetic field, in our DFT code (6 atoms): 50 s on 16 vCPUs (Intel Xeon).", "LAK Fermi sheets at 0 K, with their orbits in a magnetic field, in our DFT code (6 atoms): 44 s on 16 vCPUs (Intel Xeon).", "HSE06 Fermi sheets at 295 K, with their orbits in a magnetic field, in our DFT code (6 atoms): 112 s on 16 vCPUs (Intel Xeon).", "HSE06 Fermi sheets at 0 K, with their orbits in a magnetic field, in our DFT code (6 atoms): 28 s on 16 vCPUs (AMD EPYC).", "r²SCAN with spin–orbit coupling Fermi sheets at 295 K, with their orbits in a magnetic field, in our DFT code (6 atoms): 95 s on 16 vCPUs (AMD EPYC 9755).", "r²SCAN with spin–orbit coupling Fermi sheets at 0 K, with their orbits in a magnetic field, in our DFT code (6 atoms): 43 s on 16 vCPUs (Intel Xeon)."]}